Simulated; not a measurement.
{"formula": "NaTl2WF6", "space_group": "C2/m", "property": "relaxed structure and formation energy", "method": {"name": "r²SCAN+U (U = 3 eV on W)", "program": "dft", "known_error": "On oxides and halides with a U in our tests, it missed measured formation enthalpies by 0.03 eV per atom and volumes by 1% on average. Its competing phases and elements may have used any of our builds. Put on one zero, their energies agreed within 0.13 meV per atom in nine of ten, but about one magnetic run in fifty ended in another state."}, "notes": ["The values with spin–orbit coupling rest on a further run, with no atom moved and the spins started along c. All the others leave it out.", "The hull is built from a list of measured and predicted phases of these elements, in the same method. Most of those were relaxed by a learned potential and then loosely by DFT, which in a few left the potential's cell as it was.", "The energies of the metals with a U, and of O₂, F₂ and Cl₂, each have a shift that is fitted to measured formation enthalpies.", "In our tests on fluorides of Cr and Co, the method favoured the metal's higher valence by about 0.2 eV per metal atom, which bears on the energy above the hull.", "A label such as F1 counts that element's sites, in the structure's order.", "The formation energy is relative to bcc Na, hcp Tl, W's fitted energy and F₂'s fitted energy.", "Our list of phases has no other structure of this formula, so none was compared.", "The formation energy isn't corrected for spin–orbit coupling.", "The gap in r²SCAN+U may be too narrow, but a U on Mo or W can also open a gap in a crystal that is really a metal.", "The magnetic orders were compared without spin–orbit coupling, which is strong on W, and can change which is lowest.", "r²SCAN+U can choose the wrong magnetic order, or give one to a crystal that really has none."], "caution": "Some of these results are doubtful; see the notes after them.", "structure": {"cell": {"a": 10.566, "b": 6.09, "c": 6.115, "beta": 125.29}, "sites": [["Na", "2a", 0, 0, 0], ["Tl", "4i", 0.251, 0, 0.7516], ["W", "2d", 0, 0.5, 0.5], ["F", "4i", 0.2597, 0, 0.2765], ["F", "8j", 0.0093, 0.261, 0.7508]], "relaxed_in": "r²SCAN+U (U = 3 eV on W)", "before_relaxation": {"source": "a calculated one from the Alexandria database", "space_group": "P2_1/c", "cell": {"a": 6.275, "b": 6.234, "c": 10.818, "beta": 125.35}, "sites": [["Na", "2a", 0, 0, 0], ["Tl", "4e", 0.2536, 0.0074, 0.7502], ["W", "2d", 0.5, 0, 0.5], ["F", "4e", 0.2178, 0.0032, 0.2617], ["F", "4e", 0.273, 0.7265, 0.0237], ["F", "4e", 0.2986, 0.249, 0.0249]]}}, "values": {"formation_energy_eV_per_atom": -2.444, "energy_above_hull_meV_per_atom": 0, "band_gap_eV": 2.21, "gap_is_direct": true, "least_direct_gap_eV": 2.21, "density_g_per_cm3": 7.54, "volume_Å3_per_atom": 16.06, "magnetic_order": "ferromagnetic", "kind_of_order_is_decided_in_this_method": false, "net_moment_μB_per_formula_unit": 3.0, "band_gap_with_spin_orbit_eV": 1.87, "dimensions_of_bonding": 3, "is_polar": false, "nearest_neighbours_Å": {"W–F": 2.08, "Na–F": 2.24, "Tl–F": 2.96}, "neighbours": {"Na": "6 F at 2.24 Å [NaF₆ octahedron]", "Tl": "12 F at 2.96 to 3.16 Å [TlF₁₂ cuboctahedron]", "W": "6 F at 2.08 Å [WF₆ octahedron]", "F1": "1 W at 2.08 Å, 1 Na at 2.24 Å and 4 Tl (1 at 2.96, 2 at 3.05 and 1 at 3.16 Å)", "F2": "1 W at 2.08 Å, 1 Na at 2.24 Å and 4 Tl at 2.98 to 3.13 Å"}, "shortest_distances_of_other_pairs_Å": {"Na–Tl": 3.73, "Tl–W": 3.74}, "lowest_mixture_of_other_formulas": [{"formula": "Tl3WF7", "space_group": "R3m", "share_of_atoms": 0.458, "formation_energy_eV_per_atom": -2.34, "structure_is_from": "Alexandria"}, {"formula": "Na3WF7", "space_group": "Cm", "share_of_atoms": 0.367, "formation_energy_eV_per_atom": -2.936, "structure_is_from": "Alexandria"}, {"formula": "TlF", "space_group": "Pbcm", "share_of_atoms": 0.15, "formation_energy_eV_per_atom": -1.893, "structure_is_from": "the Materials Project"}, {"formula": "W", "share_of_atoms": 0.025}], "energy_above_that_mixture_meV_per_atom": -11}, "notes_on_the_results": {"notes": ["DFT reaches this structure both by itself and after a learned potential has taken the relaxation's first steps. No distortion of lower symmetry was looked for, except any that an order of spins or orbitals brings, so the crystal may be unstable against one.", "The lowest orders that were compared lie within 1 meV per magnetic atom of each other, so in this method the crystal would order only below about 10 K, if at all, unless other pairs of spins couple more strongly.", "The crystal's relaxation began in space group P2_1/c with 20 atoms in the primitive cell, and ended within 0.03 Å of the higher symmetry of space group C2/m.", "Through its 6 F, Na shares faces with 8 Tl, and corners with 6 W. Through its 12 F, Tl shares faces with 4 Na, 6 Tl and 4 W, and corners with 12 Tl. Through its 6 F, W shares faces with 8 Tl, and corners with 6 Na.", "The lowest calculated mixture of competing phases rests on the fitted energy of W, with which that metal's compounds are usually off by 0.1 eV for each of its atoms, and seldom by over 0.3. Alloys and other metal-rich compounds of W are left out in r²SCAN+U, and one of them might lower the mixture.", "The magnetic order is undecided, since the lowest states are too close to rank with confidence.", "Occupations of the d shells' natural orbitals, out of 1 for each spin, with U = 3 eV on W: W, majority 0.99 × 3, 0.22 × 2 and minority 0.20 × 2, 0.09 × 3.", "The band gap is direct, at the zone-boundary point k = (1, 0, 0). Both edges of the gap belong to the majority spin. Here k is in the reciprocal axes of the conventional cell."]}, "run_times": {"relaxation_and_ground_state": ["The learned potential PET-MAD, first guess at the structure, which DFT may not use (20 atoms): 12 s on 4 vCPUs (AMD EPYC).", "r²SCAN+U single point, 6 runs (20 atoms): from 15 s (24 k-points, light settings) to 24 s (36 k-points, spin-polarised) on 4 vCPUs (Intel Xeon), summing to 2.0 min.", "r²SCAN+U single point, 8 runs (spin-polarised): from 8 s (20 atoms, 24 k-points, light settings) to 51 s (40 atoms, 12 k-points, light settings) on 16 vCPUs (Intel Xeon), summing to 2.2 min.", "r²SCAN+U relaxation, 10 runs (spin-polarised): from 14 s (20 atoms, 24 k-points, 6 steps) to 2.2 min (40 atoms, 18 k-points, 8 steps) on 16 vCPUs (Intel Xeon), summing to 11 min.", "r²SCAN+U single point with band energies, 3 runs (10 atoms, 6×6×6 k-mesh, spin-polarised): from 11 s (bands at 26 k-points) to 20 s (bands at 134 k-points) on 16 vCPUs (Intel Xeon), summing to 46 s.", "r²SCAN+U single point with band energies (10 atoms, 48 k-points, bands at 11 k-points, spin-polarised): 17 s on 4 vCPUs (Intel Xeon).", "r²SCAN+U+SOC single point with band energies, 2 runs (10 atoms, 48 k-points): 14 s (bands at 11 k-points) and 16 s (with a search for the band edges over many further k-points) on 16 vCPUs (Intel Xeon).", "Together these used 3.9 vCPU-hours."]}}